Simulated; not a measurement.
{"formula": "Ti3Nb2Si4", "space_group": "P2_1/c", "property": "optical response and colour of a metal", "method": {"name": "r²SCAN", "program": "dft", "known_error": "In our tests on 21 metals, its reflectance near 633 nm missed the measured one by 4 percentage points in the median, but by 19 to 28 in copper, TiN and AuAl₂, and in an earlier test by 38 in VN."}, "notes": ["The spectrum is that of independent particles, without local fields or spin–orbit coupling. The free electrons' damping isn't calculated, but taken as 0.1 eV. The transitions between bands are smeared by 0.1 eV, and their lifetimes, which would smooth peaks and dips, are left out.", "A reflectance is a flat surface's at normal incidence, and the colour is that of its mirror reflection in daylight. They and ε are means over polarisations. The film is free-standing and has that mean ε, and the sunlight is AM1.5G. The sphere is far smaller than the wavelength, and a value for a range is a mean over photon energy.", "The lowest plasmon is taken as the first energy at which ε₁ rises through zero with an ε₂ under 2, or under 5 if that zero is sharp. The strongest peak of energy loss can lie far higher. Over 8 eV ε₁ often grazes zero, so the plasmon can be many eV wide, and another zero could have counted. Its energy hasn't been tested against measurement."], "caution": "The crystal's structure or ground state is in some doubt; see the notes after the results.", "values": {"unscreened_plasma_energy_of_free_electrons_eV": 1.97, "least_unscreened_plasma_energy_over_polarisations_eV": 1.92, "polarisation_of_plasmon_and_onset": "none, as they are those of the mean ε", "lowest_plasmon_eV": 19.23, "interband_onset_eV": null, "reflectance_percent": {"450 nm": 45, "550 nm": 49, "633 nm": 54, "650 nm": 55}, "permittivity_at_633_nm": {"ε1": -0.68, "ε2": 20}, "interband_ε2": {"0.5 eV": 77, "0.75 eV": 52, "1 eV": 39, "1.25 eV": 33, "1.5 eV": 28, "2 eV": 19, "3 eV": 14, "5 eV": 9.9}, "plasmonic_quality_−ε1/ε2_at_633_nm": 0.03, "colour_CIELAB": {"L*": 76, "a*": 3, "b*": 5, "C*": 6}, "sunlight_absorbed_by_an_opaque_piece_percent": 44, "daylight_through_a_10_nm_film_percent": 27, "width_of_hyperbolic_range_eV": 0.0, "absorption_of_a_small_sphere_in_water_um2_per_um3": {"400 to 700 nm": 15, "700 to 1350 nm": 4.7}, "mean_interband_ε2_from_800_to_2500_nm": 43}, "structure": {"cell": {"a": 6.669, "b": 6.657, "c": 6.479, "beta": 109.17}, "sites": [["Ti", "2a", 0, 0, 0], ["Ti", "4e", 0.25, 0.1777, 0.7554], ["Nb", "4e", 0.3107, 0.672, 0.9421], ["Si", "4e", 0.0118, 0.6267, 0.1314], ["Si", "4e", 0.426, 0.0343, 0.1483]], "relaxed_in": "r²SCAN", "starting_structure": "a calculated one from the Alexandria database"}, "ground_state": {"method": "r²SCAN", "program": "dft", "energy_above_hull_meV_per_atom": 6, "magnetic_order": "none"}, "notes_on_the_results": {"notes": ["The free electrons' plasma energy is 1.97 eV (2.1 nearly perpendicular to the bc plane, 1.9 along b and 1.9 at 5° from c). The mean ε₁ first rises through zero at 2.11 eV, but with an ε₂ of 17 that is too damped to count as a plasmon. The lowest zero that is sharp, or has little loss, is the plasmon at 19.23 eV.", "The mean ε₂ of the transitions between bands is already over 1 at 0.3 eV, the lowest energy that is looked at, so no onset is given. A clear window, in which it stays under 1 just above the plasmon, is looked for only where the plasmon lies under 5 eV.", "The absorption of a small sphere of it in water has no strong, clear peak between 0.5 and 5 eV, but rises to 42 μm² per μm³ by 5 eV. The sphere's plasmon needs ε₁ near −3.5 and a small ε₂.", "From 0.34 eV to 1.11 eV, ε₁ is negative for one polarisation and positive for another, and that is the widest of several such stretches. But to count as hyperbolic it has to be larger in size than ε₂ in both, and no such range is 0.05 eV wide. Within that stretch it comes nearest at 0.76 eV, where ε is −7.4 + 52i nearly perpendicular to the bc plane and 8.5 + 52i at 3° from c.", "The remaining notes are on the crystal's structure and ground state.", "The crystal lies 6 meV per atom above another structure of this formula, one built by analogy with a form of Tb₂Ti₃Si₄, in space group P4_12_12."]}, "run_times": {"this_property": ["r²SCAN single point with independent-particle optics (18 atoms, 240 k-points, 120-point k-mesh for the optics, 212 bands, k·p interpolation between the k-points): 63 s on 16 vCPUs (AMD EPYC)."]}}